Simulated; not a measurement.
{"formula": "In4BiTe2", "space_group": "C2/m", "property": "electric field gradients and quadrupole couplings", "method": {"name": "r²SCAN+rVV10", "program": "dft", "known_error": "In our tests on 74 crystals, 83 quadrupole couplings of various elements lay typically 10% from the measured ones, and within 25% four times in five, though small ones can be far off."}, "notes": ["The gradients are for atoms at rest. Vzz is the tensor's principal value of largest size. A coupling is the size of eQVzz/h, for the isotope's tabulated quadrupole moment Q (Stone, IAEA, INDC(NDS)-0833, 2021, and for Bi arXiv:2503.19488). A site's number counts its element's sites in the structure's order. The gradients are calculated with harder PAW data than usual, which can change the gradients at elements other than Bi by about a tenth.", "Spin–orbit coupling is left out, which can move the gradients at and beside In, Bi and Te. In our tests it moved some heavy elements' by next to nothing, and Bi's in Bi₂Se₃ by over half."], "caution": "Some of these results are doubtful; see the notes after them.", "values": {"sites": {"In1": {"Vzz_1e21_V_per_m2": -8.25, "asymmetry": 0.08, "isotope": "115In", "quadrupole_coupling_size_MHz": 154, "highest_NQR_line_MHz": 25.7}, "In2": {"Vzz_1e21_V_per_m2": 7.44, "asymmetry": 0.18, "isotope": "115In", "quadrupole_coupling_size_MHz": 139, "highest_NQR_line_MHz": 23.1}, "Bi": {"Vzz_1e21_V_per_m2": 7.42, "asymmetry": 0.24, "Vzz_axis": "at 64° to its shortest bond (to In)", "isotope": "209Bi", "quadrupole_coupling_size_MHz": 75.7, "highest_NQR_line_MHz": 12.6}, "Te": {"Vzz_1e21_V_per_m2": -19.2, "asymmetry": 0.28}}}, "structure": {"cell": {"a": 16.493, "b": 4.419, "c": 6.954, "beta": 115.64}, "sites": [["In", "4i", 0.0809, 0, 0.4784], ["In", "4i", 0.3535, 0, 0.9328], ["Bi", "2a", 0, 0, 0], ["Te", "4i", 0.2993, 0, 0.3112]], "relaxed_in": "r²SCAN+rVV10", "starting_structure": "a calculated one from the Alexandria database"}, "ground_state": {"method": "r²SCAN+rVV10", "program": "dft", "energy_above_hull_meV_per_atom": 105, "magnetic_order": "none"}, "notes_on_the_results": {"notes": ["At Bi, a coarser mesh of k-points changes the gradient by 8%.", "By Löwdin's projections, Bi's p orbital along the axis of Vzz holds 1.09 electrons, and the two across it 1.11 each on average. These counts move charge from anions to cations, so they compare only between sites with like neighbours, and to about 0.03 electron. In our tests an imbalance of under 0.2 electron followed the gradient poorly.", "At In1, In2 and Te, a coarser mesh of k-points may change the gradient by up to a quarter, or by 0.04 × 10²¹ V/m² where it is small."]}, "run_times": {"this_property": ["r²SCAN+rVV10 single point with electric field gradients, 2 runs (7 atoms, 800 eV cutoff): 46 s (972 k-points) and 71 s (1,728 k-points) on 16 vCPUs (AMD EPYC).", "r²SCAN+rVV10 single point (7 atoms, 384 k-points): 12 s on 16 vCPUs (AMD EPYC).", "Together these used 34 vCPU-minutes."]}}